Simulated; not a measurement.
{"formula": "FrEuPS4", "space_group": "P2_1/m", "property": "refractive index and optical absorption", "method": {"name": "r²SCAN+rVV10 by independent particles, moved to HSE06's gap, without excitons, local fields, phonons or spin–orbit coupling", "program": "dft", "known_error": "In our test on PbTe, whose gap spin–orbit coupling nearly closes, this method falsely made it a solar cell of 28% efficiency."}, "notes": ["Spin–orbit coupling, which is left out, may change the gap and this spectrum.", "The onsets share the error of HSE06's gap. In our tests on three rock-salt chalcogenides of divalent europium, HSE06's gap was 1 to 1.5 eV narrower than the measured one, and we have no test on its other compounds.", "Coordinates of k are in the reciprocal axes of the conventional cell.", "The remaining notes are on the crystal's structure and ground state.", "Nearly all the compounds of Fr from which the hull is built are copies of like elements' compounds, so a missing competing phase is likelier than usual.", "r²SCAN can make the volume of a compound of divalent Eu 5% too small.", "r²SCAN puts europium's filled 4f states too high, so the real gap may be much wider than r²SCAN's.", "The ground state's two gaps alone don't show whether spin–orbit coupling has inverted the bands.", "With spin–orbit coupling a gap in r²SCAN+rVV10 is usually too narrow, unless the bands are inverted, so it needn't be nearer the real one than the gap without.", "r²SCAN+rVV10 can choose the wrong magnetic order, or give one to a crystal that really has none."], "caution": "Some of these results are doubtful; see the notes after them.", "structure": {"cell": {"a": 6.239, "b": 6.776, "c": 9.799, "beta": 111.51}, "sites": [["Fr", "2e", 0.1792, 0.25, 0.4159], ["Eu", "2e", 0.2854, 0.25, 0.969], ["P", "2e", 0.6721, 0.25, 0.8127], ["S", "2e", 0.8574, 0.25, 0.0348], ["S", "2e", 0.8788, 0.25, 0.6944], ["S", "4f", 0.4657, 0.0045, 0.7709]], "relaxed_in": "r²SCAN+rVV10", "starting_structure": "a guess, made by putting other elements into another crystal's structure, with its cell estimated from like compounds, by learned potentials and a fit to DFT's volumes"}, "values": {"refractive_index_at_long_wavelengths": 2.1, "electronic_permittivity": 4.4, "refractive_index_at_589_nm": 2.23, "refractive_index_at_589_nm_by_polarisation": {"at 40° from c": 2.15, "at 18° from a": 2.24, "along b": 2.28}, "birefringence_at_long_wavelengths": 0.067, "birefringence_at_589_nm": 0.132, "abbe_number": null, "onset_of_direct_absorption_at_1_per_μm_eV": 2.32, "onset_above_band_gap_eV": 0.22, "onset_of_direct_absorption_at_10_per_μm_eV": 5.44, "direct_absorption_at_589_nm_per_μm": 0, "efficiency_of_an_ideal_solar_cell_0.5_μm_thick_by_direct_absorption_percent": 15.0}, "ground_state": {"method": "r²SCAN+rVV10", "program": "dft", "energy_above_hull_meV_per_atom": 0, "magnetic_order": "ferromagnetic", "kind_of_order_is_decided_in_this_method": false}, "notes_on_the_results": {"notes": ["Spin–orbit coupling takes much of r²SCAN+rVV10's gap, so this spectrum, which lacks it, may be far from the real one.", "Every transition is moved up by 1.71 eV, which makes the least direct gap 2.11 eV, as in HSE06. That is also its band gap, to within 0.02 eV.", "The transition across r²SCAN+rVV10's least direct gap, at the zone-boundary point k = (0.5, 0, 0), is forbidden or nearly so: its Kane energy 2|p|²/m is under 0.01 eV. No transition at that point up to 3.0 eV higher has a mean Kane energy of 1 eV.", "The polarisations' onsets lie close together: their spread, from where one reaches 1 per μm to where all do, is 0.04 eV.", "Up to 9 eV, the mean ε₂, smoothed by 0.1 eV, has peaks of 1.2 at 2.8 eV, 0.68 at 4.0 eV and 6.2 at 8.5 eV.", "The mean index rises by 0.1489 from 656 to 486 nm, for an Abbe number of 8.2, which doesn't count, since the crystal absorbs at or near those wavelengths.", "Sunlight (AM1.5G) offers 12.5 mA/cm² above the band gap of 2.10 eV, of which a film 500 nm thick on a mirror, with no reflection at its front, absorbs 9.1. With only the radiative loss of a perfect absorber with that gap, a film's efficiency would be 15.0%. That is as uncertain as the absorption near the edge.", "The shift exceeds the gap that it corrects, so the strength of the absorption near the edge is uncertain. Where that absorption is strong, the index is uncertain too, even at long wavelengths. In a magnet one shift for all transitions is crude, and those within an ion's own shell, which colour many such crystals, are missing. Local fields, which are strong in a molecule or a molecular ion, would lower the index most along its bonds, and can halve the birefringence. r²SCAN+rVV10 misplaces the f levels of Eu, so the transitions from or to them are unreliable.", "The remaining notes are on the crystal's structure and ground state.", "The magnetic order is undecided, since the lowest states are too close to rank with confidence."]}, "run_times": {"this_property": ["HSE06 single point with band energies (14 atoms, 24 k-points, bands at 4 k-points, spin-polarised): 39 s on 32 vCPUs (Intel Xeon).", "r²SCAN+rVV10 single point with independent-particle optics, 2 runs (14 atoms, 96 k-points, spin-polarised): 67 s (1 k-point for the optics, 43 empty bands) and 13 min (93 empty bands, k·p interpolation between the k-points) on 16 vCPUs (Intel Xeon).", "Together these used 4.0 vCPU-hours."]}}